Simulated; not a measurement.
{"formula": "NaLiHg2Cl6", "space_group": "R-3", "property": "band gap", "method": {"name": "HSE06, without phonons or spin–orbit coupling, but for the values that name the coupling", "program": "dft", "known_error": "In our tests on 150 semiconductors to which it gave 1 to 4 eV, HSE06 missed the measured gap by 0.3 eV on average, and was up to about 1 eV too narrow in ionic ones."}, "notes": ["HSE06's band edges were sought on its k-mesh, at points where the ground state's bands lie at or near their edges, and where its own levels pointed to a narrower gap. So a place that symmetry doesn't fix is usually taken from those bands, and is only rough.", "The change that spin–orbit coupling makes to the gap is from HSE06 made self-consistent with it.", "Coordinates of k are in the reciprocal axes of the conventional cell."], "values": {"band_gap_eV": 4.0, "gap_type": "indirect, but nearly direct", "valence_top_at": "near k = (0.03, 0.07, 0.32)", "conduction_bottom_at": "Γ", "least_direct_gap_eV": 4.01, "least_direct_gap_at": "Γ", "band_gap_with_spin_orbit_eV": 3.98, "gap_type_with_spin_orbit": "direct, or nearly so", "least_direct_gap_with_spin_orbit_eV": 3.98}, "structure": {"cell": {"a": 6.758, "c": 17.691}, "sites": [["Na", "3a", 0, 0, 0], ["Li", "3b", 0, 0, 0.5], ["Hg", "6c", 0, 0, 0.2504], ["Cl", "18f", 0.0169, 0.37, 0.2483]], "relaxed_in": "r²SCAN+rVV10", "starting_structure": "a calculated one from the Alexandria database"}, "ground_state": {"method": "r²SCAN+rVV10", "program": "dft", "energy_above_hull_meV_per_atom": 30, "band_gap_eV": 3.08, "band_gap_with_spin_orbit_eV": 3.05, "magnetic_order": "none"}, "notes_on_the_results": {"notes": ["At their nearest, the two edges' k-points lie 0.15 Å⁻¹ apart."]}, "run_times": {"this_property": ["HSE06 single point with band energies, 2 runs (10 atoms): 15 s (16 k-points, bands at 1 k-point) and 18 s (3×3×3 k-mesh, bands at 4 k-points) on 16 vCPUs (Intel Xeon).", "HSE06+SOC single point with band energies (10 atoms, 16 k-points, bands at 1 k-point): 46 s on 16 vCPUs (Intel Xeon).", "Together these used 21 vCPU-minutes."]}}